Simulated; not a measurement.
{"formula": "Rb2VPoSe2", "space_group": "C2/m", "property": "band gap", "method": {"name": "HSE06, without phonons or spin–orbit coupling, but for the values that name the coupling", "program": "dft", "known_error": "In our tests on 44 magnetic insulators of 3d metals, HSE06 missed the measured gap, mostly an edge of absorption, by 0.7 eV on average, and was usually too wide."}, "notes": ["Whether the gap is direct is judged in the zone of the magnetic cell, which is twice as large as the crystal's primitive cell and folds its bands.", "HSE06 can open a false gap in a magnetic chalcogenide, pnictide or intermetallic compound of V, Cr, Fe, Co or Ni that is really a metal, or make a real gap far too wide: in one of our tests three times the measured one.", "That is with the moments along c, and is only an estimate, since a magnet's band edges may be other states in the two methods.", "The remaining notes are on the crystal's structure and ground state.", "Nearly all the compounds of Po from which the hull is built are copies of like elements' compounds, so a missing competing phase is likelier than usual.", "r²SCAN+rVV10 can choose the wrong magnetic order, or give one to a crystal that really has none."], "caution": "The crystal's structure or ground state is in some doubt; see the notes after the results.", "structure": {"cell": {"a": 13.989, "b": 7.353, "c": 10.239, "beta": 125.31}, "sites": [["Rb", "4i", 0.0762, 0, 0.3569], ["Rb", "4i", 0.2715, 0, 0.1534], ["V", "4i", 0.395, 0, 0.84], ["Po", "4i", 0.4008, 0, 0.592], ["Se", "4g", 0, 0.2437, 0], ["Se", "4i", 0.2092, 0, 0.7735]], "relaxed_in": "r²SCAN+rVV10", "starting_structure": "a guess, made by putting other elements into another crystal's structure, with its cell estimated from like compounds, by learned potentials and a fit to DFT's volumes"}, "values": {"band_gap_eV": 1.62, "gap_type": "indirect", "least_direct_gap_eV": 1.81, "band_gap_with_spin_orbit_eV": 1.59, "sizes_of_the_largest_moments_within_atomic_spheres_μB": {"V": 0.85}}, "ground_state": {"method": "r²SCAN+rVV10", "program": "dft", "energy_above_hull_meV_per_atom": 63, "band_gap_eV": 0.73, "band_gap_with_spin_orbit_eV": 0.7, "magnetic_order": "antiferromagnetic"}, "notes_on_the_results": {"notes": ["The gap with spin–orbit coupling is HSE06's, less the 0.03 eV that the coupling takes from the gap in r²SCAN+rVV10 on this structure.", "The coupling changes the ground state's gap by at most a third, and on average narrows its direct gaps by under a third of the least one, so the bands are taken not to be inverted by it.", "The remaining notes are on the crystal's structure and ground state.", "The crystal's relaxation began in space group P-1 with 12 atoms in the primitive cell, and ended within 0.03 Å of the higher symmetry of space group C2/m.", "The ground state's band edges weren't searched for again with spin–orbit coupling, so its gap with that may be too wide."]}, "run_times": {"this_property": ["HSE06 single point with band energies (24 atoms, 8 k-points, bands at 4 k-points, spin-polarised): 2.0 min on 32 vCPUs (Intel Xeon)."]}}